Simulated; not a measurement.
{"formula": "BaAs2O6", "space_group": "P6_3/mcm", "property": "effective masses", "method": {"name": "r²SCAN without spin–orbit coupling or phonons, as the bare bands' conductivity masses, averaged over each edge's carriers at 300 K", "program": "The DFT code and BoltzTraP2 26.3.1", "known_error": "We have no test on bands as narrow as its holes', whose masses depend strongly on the functional, and whose real carriers often hop as small polarons, while in our tests the electrons' masses of 12 semiconductors were 8% off HSE06's."}, "notes": ["A carrier's mass is the harmonic mean over directions.", "The distance to the next band is the least at one k-point, among the states within 0.1 eV of the edge.", "The remaining notes are on the crystal's structure and ground state.", "The gap in r²SCAN is typically 20 to 30% too narrow, by our tests."], "structure": {"cell": {"a": 4.899, "c": 11.703}, "sites": [["Ba", "2a", 0, 0, 0.25], ["As", "4d", "1/3", "2/3", 0], ["O", "12k", 0.3872, 0, 0.0891]], "relaxed_in": "r²SCAN", "starting_structure": "a calculated one from the Open Quantum Materials Database"}, "values": {"electron_mass_mₑ": 0.51, "electron_masses_by_direction_mₑ": {"in the ab plane": 0.46, "along c": 0.63}, "electron_density_of_states_mass_mₑ": 0.5, "effective_density_of_conduction_states_at_300_K_per_cm3": 8.9e+18, "conduction_bottom_at": "Γ", "distance_to_the_next_conduction_band_eV": 0.55, "hole_mass_mₑ": 3.4, "hole_masses_by_direction_mₑ": {"in the ab plane": 4.0, "along c": 2.6}, "hole_density_of_states_mass_mₑ": 12, "effective_density_of_valence_states_at_300_K_per_cm3": 1e+21, "valence_top_at": "K", "distance_to_the_next_valence_band_eV": 0.0}, "ground_state": {"method": "r²SCAN", "program": "dft", "energy_above_hull_meV_per_atom": 0, "magnetic_order": "none"}, "run_times": {"this_property": ["r²SCAN single point with band energies, 2 runs (18 atoms, 50 k-points): 10 s (bands at 1 k-point) and 19 s (bands at 36 k-points) on 4 vCPUs (AMD EPYC).", "r²SCAN single point with band energies, 4 runs (18 atoms, 50 k-points): from 11 s (bands at 185 k-points) to 25 s (bands at 320 k-points) on 16 vCPUs (AMD EPYC), summing to 66 s.", "BoltzTraP2, band interpolation and Boltzmann transport (18 atoms, 10 bands, 398 irreducible k-points): 7 s on 4 vCPUs (AMD EPYC).", "Together these used 20 vCPU-minutes."]}}